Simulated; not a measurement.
{"formula": "LiSbSeS", "space_group": "Cc", "property": "spin–orbit splittings at the band edges", "method": {"name": "r²SCAN with spin–orbit coupling", "program": "dft", "known_error": "In our tests on 11 semiconductors with no atom heavier than tellurium, r²SCAN's split-off energies were typically 5% under the measured ones (in Carrier and Wei, arXiv:cond-mat/0403409), while its gaps are usually too narrow, and its spin splittings have had only one test against measurement (Sakano et al., arXiv:1205.3005)."}, "notes": ["The bands, and so the gap, were made self-consistent with spin–orbit coupling, with no atom moved.", "Coordinates of k are in the reciprocal axes of the conventional cell.", "The remaining notes are on the crystal's structure and ground state.", "The ground state's two gaps alone don't show whether spin–orbit coupling has inverted the bands.", "With spin–orbit coupling a gap in r²SCAN is usually too narrow, unless the bands are inverted, so it needn't be nearer the real one than the gap without."], "caution": "Some of these results are doubtful; see the notes after them.", "values": {"r²SCAN_gap_without_the_coupling_eV": 0.26, "r²SCAN_gap_with_the_coupling_eV": 0.12, "valence_top_at": "near k = (0.38, 0.5, −0.43)", "conduction_bottom_at": "near k = (0.45, 0.5, −0.42)", "valence_spin_splitting_meV": 210, "conduction_spin_splitting_meV": 280}, "structure": {"cell": {"a": 12.612, "b": 5.676, "c": 5.738, "beta": 114.49}, "sites": [["Li", "4a", 0, 0.2402, 0], ["Sb", "4a", 0.2214, 0.2491, 0.7303], ["Se", "4a", 0.2584, 0.2502, 0.2993], ["S", "4a", 0.0151, 0.2473, 0.555]], "relaxed_in": "r²SCAN", "starting_structure": "a calculated one, made by putting other elements into a structure from the Materials Project or the Crystallography Open Database and relaxing it with the learned potential PET-OMat"}, "ground_state": {"method": "r²SCAN", "program": "dft", "energy_above_hull_meV_per_atom": 33, "magnetic_order": "none"}, "notes_on_the_results": {"notes": ["In so narrow a gap the coupling may have inverted the bands, which this calculation doesn't check.", "Without the coupling, neither edge is a threefold level that lies clear of the other bands, so no split-off energy is given.", "Spins at the valence edge: the band's two branches lie 211 meV apart. The edge lies 0.079 Å⁻¹ from the zone-boundary point k = (0.5, 0.5, −0.5), where time reversal makes them meet, and 108 meV higher than the band there. The mean of the two branches is higher at the edge too, and without the coupling the edge already lies 0.10 Å⁻¹ from that point. So it has been moved by something besides the splitting, and no linear coefficient describes it. Close to that point the band's branches part by 2αk, with α of 2.13 eV Å roughly along [0 3 2], 0.99 roughly along [1 3 −3], and next to nothing at right angles to both, which doesn't count as the edge's.", "Spins at the conduction edge: the band's two branches lie 275 meV apart. The edge lies 0.085 Å⁻¹ from the zone-boundary point k = (0.5, 0.5, −0.5), where time reversal makes them meet, and 282 meV lower than the band there. That is more than the splitting, so the edge has been moved by something else, and no linear coefficient describes it. Close to that point the band's branches part by 2αk, with α of 3.33 eV Å roughly along [0 0 1], 1.69 roughly along [0 1 0], and next to nothing at right angles to both, which doesn't count as the edge's.", "The remaining notes are on the crystal's structure and ground state.", "In r²SCAN, a gap as narrow as this crystal's is often half the real one, or less."]}, "run_times": {"this_property": ["r²SCAN+SOC single point with band energies (8 atoms, 75 k-points, with a search for the band edges over many further k-points): 61 s on 16 vCPUs (Intel Xeon)."]}}